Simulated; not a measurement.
{"formula": "CuIn3Ga3Ge2", "space_group": "P-62m", "property": "optical response and colour of a metal", "method": {"name": "r²SCAN", "program": "dft", "known_error": "In our tests on 21 metals, its reflectance near 633 nm missed the measured one by 4 percentage points in the median, but by 19 to 28 in copper, TiN and AuAl₂, and in an earlier test by 38 in VN."}, "notes": ["The spectrum is that of independent particles, without local fields or spin–orbit coupling. The free electrons' damping isn't calculated, but taken as 0.1 eV. The transitions between bands are smeared by 0.1 eV, and their lifetimes, which would smooth peaks and dips, are left out.", "A reflectance is a flat surface's at normal incidence, and the colour is that of its mirror reflection in daylight. They and ε are means over polarisations. The film is free-standing and has that mean ε, and the sunlight is AM1.5G. The sphere is far smaller than the wavelength, and a value for a range is a mean over photon energy.", "The lowest plasmon is taken as the first energy at which ε₁ rises through zero with an ε₂ under 2, or under 5 if that zero is sharp. The strongest peak of energy loss can lie far higher. Over 8 eV ε₁ often grazes zero, so the plasmon can be many eV wide, and another zero could have counted. Its energy hasn't been tested against measurement."], "values": {"unscreened_plasma_energy_of_free_electrons_eV": 7.04, "polarisation_of_plasmon_and_onset": "none, as they are those of the mean ε", "lowest_plasmon_eV": 13.35, "interband_onset_eV": null, "reflectance_percent": {"450 nm": 83, "550 nm": 83, "633 nm": 82, "650 nm": 82}, "permittivity_at_633_nm": {"ε1": -39, "ε2": 33}, "interband_ε2": {"0.5 eV": 176, "0.75 eV": 106, "1 eV": 97, "1.25 eV": 70, "1.5 eV": 58, "2 eV": 31, "3 eV": 10, "5 eV": 2.8}, "plasmonic_quality_−ε1/ε2_at_633_nm": 1.2, "colour_CIELAB": {"L*": 93, "a*": -1, "b*": 0, "C*": 1}, "sunlight_absorbed_by_an_opaque_piece_percent": 17, "daylight_through_a_10_nm_film_percent": 9, "width_of_hyperbolic_range_eV": 0.0, "absorption_of_a_small_sphere_in_water_um2_per_um3": {"400 to 700 nm": 5.3, "700 to 1350 nm": 1.5}, "mean_interband_ε2_from_800_to_2500_nm": 96}, "structure": {"cell": {"a": 7.087, "c": 4.118}, "sites": [["Cu", "1a", 0, 0, 0], ["In", "3f", 0.3864, 0, 0], ["Ga", "3g", 0.7625, 0, 0.5], ["Ge", "2d", "1/3", "2/3", 0.5]], "relaxed_in": "r²SCAN", "starting_structure": "a calculated one from the Alexandria database"}, "ground_state": {"method": "r²SCAN", "program": "dft", "energy_above_hull_meV_per_atom": 139, "magnetic_order": "none"}, "notes_on_the_results": {"notes": ["The free electrons' plasma energy is 7.04 eV (7.0 across c and 7.1 along c). With the transitions between bands, the lowest plasmon lies at 13.35 eV, where the mean ε₁ rises through zero and ε₂, with the free electrons' part, is 0.19.", "The mean ε₂ of the transitions between bands is already over 1 at 0.3 eV, the lowest energy that is looked at, so no onset is given. A clear window, in which it stays under 1 just above the plasmon, is looked for only where the plasmon lies under 5 eV.", "At 633 nm, depending on the polarisation, it reflects 85% across c and 76% along c, a contrast of 10 points by the unrounded values.", "The absorption of a small sphere of it in water has no strong, clear peak between 0.5 and 5 eV, but rises to 59 μm² per μm³ by 5 eV. The sphere's plasmon needs ε₁ near −3.5 and a small ε₂."]}, "run_times": {"this_property": ["r²SCAN single point with independent-particle optics (9 atoms, 396 k-points, 116 bands, k·p interpolation between the k-points): 2.7 min on 4 vCPUs (Intel Xeon)."]}}